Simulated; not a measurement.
{"formula": "Ta2FePdSn2", "space_group": "I-42d", "property": "dielectric response", "method": {"name": "r²SCAN perturbation theory, at 0 K", "program": "dft"}, "notes": ["In our tests on crystals that have gaps under 1.5 eV and no Pb or Bi, the electronic permittivity was up to 40% off.", "The indices and the reflectance, at normal incidence, hold well below the gap and above the vibrations, and the polarisability is by Clausius and Mossotti's relation. A single permittivity is a mean over directions, and the single index and the reflectance follow from the mean electronic permittivity. The principal indices are listed lowest first, and the birefringence is their spread.", "Tensors have x along a and y in the plane of a and b, and a Born tensor is that of the atom at its site's listed position, with a row for each direction of the field.", "The listed frequencies are harmonic, at Γ and transverse, with each degenerate set given once. Stability away from Γ wasn't calculated.", "The static permittivity is for a cell that keeps its shape, so it leaves out any part from a piezoelectric strain.", "The values leave out spin–orbit coupling.", "The remaining notes are on the crystal's structure and ground state.", "r²SCAN puts the magnetic metals Cr, Fe and Co too low in energy beside many of their compounds, so one that has been made can seem unstable, most of all where that element is among its competing phases.", "In an intermetallic compound, boride, carbide or silicide of a transition metal, the gap in r²SCAN can be too wide as well as too narrow."], "caution": "Some of these results are doubtful; see the notes after them.", "values": {"static_permittivity": 32.7, "electronic_permittivity": 21.1, "ionic_permittivity": 11.6, "refractive_index": 4.59, "principal_refractive_indices": [4.584, 4.593, 4.593], "birefringence": 0.009, "reflectance_below_the_gap": 0.412, "electronic_polarisability_Å3_per_formula_unit": 23.2, "static_permittivity_tensor": [[32.0, 0, 0], [0, 32.0, 0], [0, 0, 34.0]], "electronic_permittivity_tensor": [[21.1, 0, 0], [0, 21.1, 0], [0, 0, 21.0]], "born_charges_e": [{"site": "Ta", "mean": 4.12, "tensor": [[3.96, 0, 0], [0, 4.23, 1.19], [0, 1.08, 4.18]]}, {"site": "Fe", "mean": -7.27, "tensor": [[-7.28, 0.17, 0], [-0.17, -7.28, 0], [0, 0, -7.26]]}, {"site": "Pd", "mean": -4.3, "tensor": [[-4.22, -0.02, 0], [0.02, -4.22, 0], [0, 0, -4.48]]}, {"site": "Sn", "mean": 1.67, "tensor": [[1.71, 0, 0], [0, 1.6, -0.04], [0, 0.15, 1.69]]}], "infrared_active_frequencies_cm-1": [96, 99, 135, 136, 143, 155, 170, 171, 209, 223, 225, 247, 253, 278], "permittivity_that_each_adds": [0.6, 0.18, 0.5, 0.72, 0.38, 0.03, 0.62, 0.34, 0.4, 0.38, 0.28, 2.73, 1.75, 2.67], "other_optical_frequencies_cm-1": [96, 102, 102, 106, 152, 194, 208, 208, 224, 283], "highest_polar_longitudinal_frequency_cm-1": 314}, "structure": {"cell": {"a": 6.09, "c": 12.065}, "sites": [["Ta", "8d", 0.2307, 0.25, 0.125], ["Fe", "4a", 0, 0, 0], ["Pd", "4b", 0, 0, 0.5], ["Sn", "8d", 0.7572, 0.25, 0.125]], "relaxed_in": "r²SCAN", "starting_structure": "a calculated one from the Open Quantum Materials Database"}, "ground_state": {"method": "r²SCAN", "program": "dft", "energy_above_hull_meV_per_atom": 71, "magnetic_order": "none"}, "notes_on_the_results": {"notes": ["The k-mesh may be coarse for the vibrations. It wasn't refined further, since a small error in their forces would change the static permittivity by under 4%.", "The least direct gap is only 1.12 eV in r²SCAN, whose gaps are usually too narrow, so the electronic permittivity and the figures that grow with it may be too large. In our tests r²SCAN's ε∞ was 7% above measurement in GaAs, but 29% in Cu₂O, whose band edge has d states.", "Of the 11.6 that the ions add to the mean permittivity, 2.73 comes from the vibration at 247 cm⁻¹ (kinetic energy 82% Fe and 15% Sn), 2.67 from that at 278 cm⁻¹ (88% Fe) and 1.75 from that at 253 cm⁻¹ (87% Fe). The lowest vibration that adds 0.1 or more is at 96 cm⁻¹ (55% Ta and 40% Sn), and adds 0.60. The polar vibrations' mean frequency, weighted by what each adds and taken over inverse squares, is 187 cm⁻¹.", "The lowest optical vibration's kinetic energy is 55% Ta and 40% Sn, and the highest one's 93% Fe."], "on_the_method": {"known_error": "In our tests against measurements, in r²SCAN, electronic permittivities over 5, in transition metals' compounds, were typically 16% too high (12 crystals), and static ones from 20 to 40 were 16% off (20, mostly measured at room temperature)."}}, "run_times": {"this_property": ["r²SCAN DFPT Γ-point phonons, permittivity and Born charges with their ground state (12 atoms, 5×5×5 k-mesh, further k-points of its own for the field's response): 2.0 min on 16 vCPUs (Intel Xeon)."]}}